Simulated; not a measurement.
{"formula": "Ba4Nd2Cu2O9", "space_group": "P-4n2", "property": "effective masses", "method": {"name": "r²SCAN without spin–orbit coupling or phonons, as the bare bands' conductivity masses, averaged over each edge's carriers at 300 K", "program": "Our DFT code and BoltzTraP2 26.3.1"}, "notes": ["A carrier's mass is the harmonic mean over directions.", "The distance to the next band is the least at one k-point, among the states within 0.1 eV of the edge.", "Real 4f levels, which are left out, can lie within the gap, and then take the place of a band edge.", "The moments are held in their order, which a real crystal may have lost at 300 K. Another order, even of nearly the same energy, can halve or double a heavy mass.", "Values are capped at 50 mₑ. A heavier mass is only rough, and the interpolation's noise can make it far too light.", "The remaining notes are on the crystal's structure and ground state.", "Nd is calculated as trivalent, with its 4f electrons held in the core, so their moment and levels are left out. Its PAW file is pslibrary's, regenerated with an added f projector that was set by agreement with VASP.", "r²SCAN can choose the wrong magnetic order, or give one to a crystal that really has none."], "caution": "Some of these results are doubtful; see the notes after them.", "structure": {"cell": {"a": 11.981, "c": 3.869}, "sites": [["Ba", "8i", 0.1126, 0.1706, 0.7572], ["Nd", "4f", 0.3892, 0.1108, 0.25], ["Cu", "4f", 0.1012, 0.3988, 0.25], ["O", "2a", 0, 0, 0], ["O", "4f", 0.2539, 0.2461, 0.25], ["O", "4g", 0.4065, 0.9065, 0.25], ["O", "8i", 0.0231, 0.7107, 0.2505]], "relaxed_in": "r²SCAN", "starting_structure": "a measured one from the Crystallography Open Database"}, "values": {"electron_mass_mₑ": 3.3, "electron_masses_by_direction_mₑ": {"in the ab plane": "over 50", "along c": 1.1}, "electron_density_of_states_mass_mₑ": 9.0, "effective_density_of_conduction_states_at_300_K_per_cm3": 6.7e+20, "distance_to_the_next_conduction_band_of_its_spin_eV": 0.0, "hole_mass_mₑ": 1.1, "hole_masses_by_direction_mₑ": {"in the ab plane": "over 50", "along c": 0.37}, "hole_density_of_states_mass_mₑ": 5.7, "effective_density_of_valence_states_at_300_K_per_cm3": 3.4e+20, "distance_to_the_next_valence_band_of_its_spin_eV": 0.0}, "ground_state": {"method": "r²SCAN", "program": "our DFT code", "energy_above_hull_meV_per_atom": 0, "magnetic_order_without_4f_moments": "antiferromagnetic"}, "notes_on_the_results": {"notes": ["Electrons: 84 mₑ in the ab plane and 1.14 along c, with a harmonic mean of 3.33. Their density-of-states mass, with all bands and valleys, is 8.96 mₑ. At the edge's own wavevector, the next band of its spin lies 0.02 eV higher. Among the states within 0.1 eV of the edge, that vertical distance falls to zero.", "Holes: 86 mₑ in the ab plane and 0.37 along c, with a harmonic mean of 1.11. Their density-of-states mass, with all bands and valleys, is 5.67 mₑ. At the edge's own wavevector, the next band of its spin lies 0.03 eV lower. Among the states within 0.1 eV of the edge, that vertical distance falls to zero.", "The gap of these bands, 1.34 eV, is well under HSE06's, 3.61, but HSE06 can overstate the gaps of such compounds, so either may be the nearer.", "The magnetic cell is twice as large as the crystal's primitive cell. That folds the bands, so the next band can be the same one, brought from another wavevector.", "The remaining notes are on the crystal's structure and ground state.", "Without a U, the gap in r²SCAN of a compound with moments on an open d shell can be several times too narrow."], "on_the_method": {"known_error": "We have no test on magnets or on bands as narrow as its electrons', whose masses depend strongly on the functional, and whose real carriers often hop as small polarons."}}, "run_times": {"this_property": ["Our DFT code, r²SCAN single point with band energies, 10 runs (68 atoms, 45 k-points, spin-polarised): from 76 s (bands at 1 k-point) to 8.6 min (bands at 108 k-points) on 16 vCPUs (AMD EPYC), summing to 59 min.", "BoltzTraP2, band interpolation and Boltzmann transport (68 atoms, 16 bands, 114 irreducible k-points): 3 s on 4 vCPUs (AMD EPYC).", "Together these used 16 vCPU-hours."]}}